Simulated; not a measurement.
{"formula": "MnSc3Se6", "space_group": "R3", "property": "band gap", "method": {"name": "HSE06, without phonons or spin–orbit coupling", "program": "dft", "known_error": "In our tests HSE06 left no gap in two magnets that are measured to have one of about 1 eV or more."}, "notes": ["The calculation keeps the crystal's symmetry, so it could miss a gap that needs orbitals or charges to order, or atoms to pair.", "The remaining notes are on the crystal's structure and ground state.", "Without a U, r²SCAN can turn an insulating sulfide or selenide with moments into a metal, as r²SCAN did GaV₄S₈ in our tests, though most such metals had no gap in HSE06 either.", "r²SCAN can give a metal moments that are too large, or that the real one lacks, and can choose the wrong order."], "caution": "The crystal's structure or ground state is in some doubt; see the notes after the results.", "structure": {"cell": {"a": 6.673, "c": 18.304}, "sites": [["Mn", "3a", 0, 0, 0], ["Sc", "3a", 0, 0, 0.1867], ["Sc", "3a", 0, 0, 0.4995], ["Sc", "3a", 0, 0, 0.6862], ["Se", "9b", 0.003, 0.6917, 0.0912], ["Se", "9b", 0.0109, 0.3539, 0.2602]], "relaxed_in": "r²SCAN", "starting_structure": "a calculated one from the Alexandria database"}, "values": {"band_gap_eV": 0.0}, "ground_state": {"method": "r²SCAN", "program": "dft", "energy_above_hull_meV_per_atom": 92, "band_gap_eV": 0.0, "magnetic_order": "ferromagnetic"}, "notes_on_the_results": {"notes": ["It isn't counted as a half-metal in HSE06: the minority spin has a gap of 2.16 eV, but the Fermi level lies at or beyond its lower edge.", "The remaining notes are on the crystal's structure and ground state.", "The Mn ions lie on a symmetry axis and, by a rough count from the net moment, may have their d level partly filled. Uniform strains that split it led to no clearly lower state, but no run started from a Jahn–Teller distortion that alternates from ion to ion. So r²SCAN could have missed a gap that needs such a distortion, or an order of the orbitals or charges."]}, "run_times": {"this_property": ["HSE06 single point with band energies, 2 runs (10 atoms, 4×4×4 k-mesh, bands at 5 k-points, spin-polarised): 96 to 98 s each on 16 vCPUs (AMD EPYC).", "PBEsol+U single point, 2 runs (10 atoms, 16 k-points, spin-polarised): 6 to 7 s each on 4 vCPUs (AMD EPYC).", "PBEsol+U search for the lowest filling of the orbitals (10 atoms, 16 k-points, spin-polarised, light settings): 8 s on 4 vCPUs (AMD EPYC).", "Together these used 53 vCPU-minutes."]}}